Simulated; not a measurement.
{"material": "amorphous SiO₂/largely crystalline HfO₂ with an oxide layer of 50% Al and 50% Ti, at 3.6×10¹⁴ cations/cm²", "family": "thinner and thicker dipole layers between amorphous silica and largely crystalline hafnia", "design": {"dopant": "Al", "codopant": "Ti", "share": 50, "cations": 4}, "added_cations_1e14_per_cm2": {"Al": 1.81, "Ti": 1.81}, "method": "Learned potentials made this structure. NEP89 quenched the two films, and PET-MAD relaxed them, and then, with every mass set to 25 u, melted the middle of the stack at 5000 K, held it at 3200 K for 4.5 ps, cooled it to 1400 K in 9 ps and then to 100 K, and relaxed it. r²SCAN at 500 eV (PAW, Γ point, dipole correction) then relaxed it for up to 12 steps, towards 0.12 eV/Å. Atoms tagged 0 stayed where the potentials put them, and those tagged 2 moved as one body. The undoped stacks' and crystalline oxides' values were calculated beforehand in the DFT code, with the same PAW files. A threshold shift is the vacuum step of a blank, which is the same stack with a layer of HfO₂, less this stack's. The blank's layer has as many cations as this one. What HSE06 adds to the blank is taken from a blank with eight. No cell was tested for whether bonds still join the silica to the hafnia.", "check_against_measurements": "At this dose the method failed its check. With La, Al and Y, mean shifts from the blank were 0.165 V off, where predicting no shift gives 0.166, though the three came out in the measured order. From the stack with no layer, which wasn't the check's zero, they were 0.05 V off. The measured values were interpolated or scaled from other doses, and the other elements and quantities are unchecked at this one. Measured with Al alone, in other stacks: +40 mV for each 10¹⁴/cm² (Suarez-Segovia et al., IEEE Electron Device Letters), and +0.12 V for 0.56 nm of its oxide (Zheng et al., IEEE Transactions on Electron Devices, 2022). Measured with Ti alone, in other stacks: about +0.25 V for 1 nm of its oxide (Maeng et al., Applied Physics Letters 96, 082905, 2010).", "limits": "There is no silicon channel, gate metal or fixed charge, and the layer was put at the interface by hand. The potentials have no explicit long-range electrostatics. PET-MAD's energies favour large dipoles more than r²SCAN's do, so it probably exaggerates differences between layers. The slab's free faces can set its gap. The melt's height is fixed by an assumed volume for each oxide, which the added thickness mostly repeats.", "note": "This is one small glass. Its step scatters from glass to glass by 0.6 to 1.2 V, depending on the layer, so only the mean of many is a prediction. A state's shares are as the DFT code divides it among the atoms, and another division would give other shares.", "zero_of_the_shifts": "The blank only adds HfO₂ to HfO₂, which should shift nothing, yet its vacuum step lies 0.21 ± 0.05 V from that of the stack with no layer, for an unknown cause. So the zero of these shifts is unsure by about that much, and those from the blank were mostly more negative than the measured ones.", "threshold_shift_of_all_cells_V": {"mean": 0.027, "standard_error": 0.071, "cells": 127, "mean_from_the_stack_with_no_layer": 0.244}, "r2SCAN": {"vacuum_step_hafnia_less_silica_eV": -1.692, "slab_gap_eV": 3.627, "highest_filled_state_shares": {"O": 0.96, "Si": 0.0, "Hf": 0.04, "Al": 0.0, "Ti": 0.0}, "lowest_empty_state_shares": {"O": 0.21, "Si": 0.01, "Hf": 0.02, "Al": 0.0, "Ti": 0.76}, "threshold_shift_V": 0.318, "largest_force_left_eV_per_angstrom": 0.116, "dopants": {"Al": {"effective_coordination_number": 3.97, "oxygen_bond_angstrom": 1.765, "share_of_its_oxygens_on_Si": 0.38, "share_of_its_oxygens_on_Hf": 0.62}, "Ti": {"effective_coordination_number": 3.95, "oxygen_bond_angstrom": 1.851, "share_of_its_oxygens_on_Si": 0.56, "share_of_its_oxygens_on_Hf": 0.67}}, "Si_O_Si_bridges": 40, "oxygens_on_one_Si": 16, "O_O_bonds": 0}, "structure_from_the_learned_potentials": {"cell_angstrom": [10.5, 10.5, 27.0], "elements": "O O O O Si O Si O O O O O Si O O Si Si Si O Si Si O O O Si O Si O O Si O O O Si O O O O O Si Si O O Si O O O O O Si Si O O O O O O Si Si O Si O O O Si Si O O Si O O Si O Hf Hf O O O O O O O O O O O O Hf O O Hf Hf O O O Hf Hf O O Hf O Hf Hf O Hf Hf Hf Hf O O Hf O Hf O O O O O O O O O O Hf O O O O Hf Hf Hf Hf O O O O Hf O Hf O O Hf O O O O Al O O Ti O Al O Ti O", "tags": "01001111001000010100011011110001001000001110110010001011111100011010110121211222221112211222122211121112112111222212111121112122211212222221211111111111111", "positions_angstrom": [[7.958, 3.794, 7.387], [6.305, 8.601, 9.722], [5.118, 6.359, 5.086], [9.864, 5.05, 5.836], [2.921, 9.688, 9.313], [0.93, 2.895, 9.599], [3.12, 4.393, 12.629], [7.177, 4.683, 14.109], [9.252, 0.925, 7.538], [0.346, 1.408, 5.405], [3.896, 3.814, 11.302], [6.62, 9.999, 7.4], [1.799, 3.466, 8.349], [5.679, 4.941, 7.175], [5.818, 0.955, 5.227], [8.228, 4.045, 13.004], [1.825, 1.175, 6.082], [4.226, 9.586, 11.953], [1.164, 7.209, 6.293], [4.845, 2.131, 5.778], [5.746, 4.946, 5.543], [5.96, 3.456, 9.405], [5.633, 10.263, 11.531], [1.703, 10.051, 6.088], [0.935, 1.396, 10.276], [8.405, 2.436, 13.245], [6.899, 5.834, 10.878], [5.397, 5.648, 10.187], [5.318, 7.782, 7.416], [0.31, 5.913, 6.867], [3.46, 8.271, 5.742], [6.62, 7.816, 14.805], [8.858, 8.914, 8.567], [5.643, 9.071, 8.349], [10.39, 7.077, 13.275], [2.117, 8.838, 8.167], [7.311, 4.863, 5.078], [4.976, 3.59, 5.026], [1.847, 2.175, 7.37], [2.095, 8.552, 6.568], [9.197, 7.411, 9.18], [5.112, 5.536, 16.116], [7.653, 0.338, 9.834], [9.296, 1.217, 5.908], [7.663, 4.488, 11.514], [3.325, 3.974, 8.843], [4.357, 10.012, 8.667], [9.771, 6.56, 7.893], [7.968, 6.514, 9.813], [6.4, 3.652, 7.859], [5.002, 7.804, 5.816], [8.697, 2.614, 5.332], [10.163, 7.786, 10.466], [8.28, 0.032, 5.359], [10.177, 0.455, 9.867], [6.586, 6.694, 12.204], [1.712, 5.196, 12.244], [8.965, 0.03, 8.88], [6.93, 9.698, 10.749], [9.759, 4.592, 13.227], [6.719, 10.214, 5.763], [3.318, 1.574, 5.505], [5.481, 2.404, 7.288], [7.951, 8.999, 11.778], [7.527, 7.983, 16.077], [8.514, 4.124, 5.89], [2.221, 0.581, 9.68], [6.064, 8.851, 5.138], [4.576, 4.238, 9.9], [3.317, 8.973, 10.741], [1.253, 4.799, 7.6], [0.555, 5.561, 13.33], [6.253, 2.564, 20.15], [9.211, 9.741, 17.603], [7.718, 2.562, 21.543], [9.138, 8.34, 15.834], [10.197, 4.279, 18.361], [1.0, 6.065, 20.153], [1.001, 9.569, 20.15], [1.003, 2.568, 20.16], [8.976, 9.578, 19.952], [3.764, 7.818, 21.909], [7.2, 9.277, 17.044], [7.675, 1.114, 17.649], [1.023, 1.541, 11.856], [6.57, 4.31, 21.972], [3.728, 9.579, 19.954], [1.02, 1.069, 16.408], [6.889, 0.393, 14.737], [3.763, 4.316, 21.92], [5.14, 7.813, 20.443], [7.723, 6.061, 21.542], [1.342, 5.439, 14.776], [1.326, 7.817, 21.962], [8.979, 2.565, 19.961], [5.134, 0.815, 20.442], [8.675, 0.649, 14.01], [2.453, 7.494, 17.193], [3.392, 0.255, 12.749], [10.384, 0.818, 20.445], [2.435, 0.786, 17.913], [5.828, 6.166, 13.952], [3.281, 9.391, 17.862], [6.576, 7.812, 21.968], [3.945, 6.118, 17.724], [6.097, 0.531, 16.553], [7.723, 9.566, 21.539], [3.697, 2.487, 17.802], [10.224, 0.923, 18.301], [2.519, 4.684, 17.783], [2.473, 6.065, 21.539], [6.25, 9.564, 20.153], [2.471, 2.566, 21.547], [9.01, 4.316, 21.916], [2.007, 8.346, 14.592], [1.319, 0.814, 21.971], [5.347, 2.522, 16.477], [9.974, 9.9, 13.035], [4.724, 7.918, 18.334], [4.186, 9.85, 16.057], [9.01, 0.814, 21.917], [10.287, 2.8, 16.285], [5.006, 4.276, 18.337], [8.94, 5.954, 17.921], [6.567, 0.815, 21.968], [0.869, 9.508, 16.923], [3.761, 0.818, 21.916], [1.322, 4.318, 21.974], [10.388, 7.817, 20.44], [8.968, 2.601, 17.842], [0.714, 7.737, 15.952], [10.387, 4.314, 20.448], [9.828, 7.85, 18.323], [8.977, 6.067, 19.956], [9.015, 7.818, 21.909], [3.73, 6.062, 19.956], [2.472, 9.569, 21.537], [3.728, 2.57, 19.961], [5.135, 4.311, 20.447], [10.3, 5.996, 16.515], [6.252, 6.06, 20.157], [1.082, 4.354, 16.467], [7.377, 6.719, 17.062], [7.703, 4.138, 17.388], [4.873, 0.703, 18.284], [1.885, 0.589, 14.637], [6.021, 4.166, 16.826], [4.118, 5.4, 13.386], [4.334, 8.601, 13.243], [3.223, 9.587, 14.423], [2.334, 2.682, 16.322], [2.192, 1.522, 13.114], [9.556, 0.464, 15.771], [9.664, 8.396, 12.151], [2.742, 3.093, 13.493]]}, "structure_after_r2SCAN": {"cell_angstrom": [10.5, 10.5, 27.0], "elements": "O O O O Si O Si O O O O O Si O O Si Si Si O Si Si O O O Si O Si O O Si O O O Si O O O O O Si Si O O Si O O O O O Si Si O O O O O O Si Si O Si O O O Si Si O O Si O O Si O Hf Hf O O O O O O O O O O O O Hf O O Hf Hf O O O Hf Hf O O Hf O Hf Hf O Hf Hf Hf Hf O O Hf O Hf O O O O O O O O O O Hf O O O O Hf Hf Hf Hf O O O O Hf O Hf O O Hf O O O O Al O O Ti O Al O Ti O", "tags": "01001111001000010100011011110001001000001110110010001011111100011010110121211222221112211222122211121112112111222212111121112122211212222221211111111111111", "positions_angstrom": [[7.958, 3.794, 7.387], [6.343, 8.704, 9.761], [5.118, 6.359, 5.086], [9.864, 5.05, 5.836], [2.901, 9.72, 9.282], [0.905, 2.907, 9.579], [3.005, 4.44, 12.493], [7.04, 4.637, 13.928], [9.252, 0.925, 7.538], [0.346, 1.408, 5.405], [3.798, 3.785, 11.216], [6.62, 9.999, 7.4], [1.799, 3.466, 8.349], [5.679, 4.941, 7.175], [5.818, 0.955, 5.227], [8.11, 3.986, 12.846], [1.825, 1.175, 6.082], [4.149, 9.72, 11.838], [1.164, 7.209, 6.293], [4.845, 2.131, 5.778], [5.746, 4.946, 5.543], [5.938, 3.483, 9.4], [5.46, 10.519, 11.331], [1.703, 10.051, 6.088], [0.898, 1.401, 10.241], [8.234, 2.364, 13.005], [6.865, 5.841, 10.764], [5.314, 5.669, 10.2], [5.318, 7.782, 7.416], [0.31, 5.913, 6.867], [3.46, 8.271, 5.742], [6.396, 7.866, 14.568], [8.858, 8.914, 8.567], [5.643, 9.071, 8.349], [10.244, 7.004, 13.37], [2.117, 8.838, 8.167], [7.311, 4.863, 5.078], [4.976, 3.59, 5.026], [1.847, 2.175, 7.37], [2.095, 8.552, 6.568], [9.098, 7.388, 9.139], [4.911, 5.582, 15.819], [7.651, 0.44, 9.769], [9.296, 1.217, 5.908], [7.602, 4.475, 11.36], [3.326, 3.979, 8.778], [4.357, 10.012, 8.667], [9.771, 6.56, 7.893], [7.819, 6.464, 9.58], [6.4, 3.652, 7.859], [5.002, 7.804, 5.816], [8.697, 2.614, 5.332], [9.852, 7.718, 10.577], [8.28, 0.032, 5.359], [10.186, 0.411, 9.834], [6.762, 6.771, 12.094], [1.57, 5.202, 12.107], [8.96, 0.029, 8.86], [6.833, 9.926, 10.735], [9.645, 4.514, 13.101], [6.719, 10.214, 5.763], [3.318, 1.574, 5.505], [5.481, 2.404, 7.288], [7.75, 9.506, 12.014], [7.268, 8.036, 15.86], [8.514, 4.124, 5.89], [2.217, 0.622, 9.66], [6.064, 8.851, 5.138], [4.539, 4.242, 9.861], [3.253, 8.985, 10.695], [1.253, 4.799, 7.6], [0.429, 5.491, 13.232], [5.978, 2.635, 19.872], [8.964, 9.792, 17.314], [7.442, 2.633, 21.264], [8.871, 8.363, 15.568], [9.953, 4.346, 18.09], [0.724, 6.136, 19.875], [0.725, 9.64, 19.871], [0.727, 2.639, 19.881], [8.7, 9.649, 19.674], [3.489, 7.889, 21.63], [6.952, 9.329, 16.812], [7.444, 1.157, 17.371], [0.896, 1.575, 11.82], [6.295, 4.381, 21.694], [3.452, 9.65, 19.675], [0.754, 1.089, 16.149], [6.641, 0.453, 14.523], [3.487, 4.387, 21.641], [4.865, 7.884, 20.165], [7.447, 6.132, 21.263], [1.256, 5.378, 14.639], [1.05, 7.888, 21.684], [8.703, 2.636, 19.682], [4.859, 0.886, 20.164], [8.376, 0.522, 13.672], [2.163, 7.45, 16.914], [3.285, 0.354, 12.618], [10.109, 0.888, 20.166], [2.189, 0.817, 17.645], [5.734, 6.162, 13.761], [2.923, 9.391, 17.598], [6.3, 7.883, 21.69], [3.696, 6.161, 17.443], [5.832, 0.591, 16.335], [7.447, 9.637, 21.26], [3.433, 2.552, 17.534], [9.979, 0.967, 18.014], [2.33, 4.642, 17.59], [2.197, 6.136, 21.26], [5.974, 9.635, 19.875], [2.196, 2.637, 21.269], [8.735, 4.387, 21.638], [1.921, 8.321, 14.338], [1.043, 0.886, 21.693], [5.091, 2.581, 16.202], [9.983, 9.672, 13.011], [4.422, 7.961, 18.059], [3.966, 9.858, 15.889], [8.734, 0.885, 21.639], [10.024, 2.83, 16.035], [4.793, 4.353, 18.06], [8.702, 6.03, 17.636], [6.292, 0.886, 21.69], [0.668, 9.503, 16.63], [3.485, 0.888, 21.637], [1.046, 4.39, 21.695], [10.112, 7.888, 20.162], [8.701, 2.656, 17.566], [0.475, 7.741, 15.575], [10.111, 4.385, 20.17], [9.57, 7.905, 18.054], [8.702, 6.138, 19.678], [8.739, 7.89, 21.631], [3.454, 6.133, 19.678], [2.196, 9.64, 21.259], [3.452, 2.64, 19.683], [4.859, 4.382, 20.169], [10.053, 6.035, 16.216], [5.976, 6.131, 19.878], [0.829, 4.368, 16.324], [7.101, 6.776, 16.842], [7.468, 4.194, 17.104], [4.638, 0.824, 18.045], [1.747, 0.594, 14.467], [5.785, 4.208, 16.556], [4.017, 5.53, 13.106], [4.314, 8.726, 13.101], [3.078, 9.607, 14.235], [2.048, 2.711, 16.08], [2.103, 1.598, 13.031], [9.317, 0.444, 15.453], [9.338, 8.278, 12.257], [2.664, 3.167, 13.407]]}, "run_times": ["melt and quench of 2 cells with the learned potential PET-MAD, 64 runs (155 atoms): 1,878 to 4,129 s each on 4 vCPUs (AMD EPYC, Intel Xeon).", "r²SCAN relaxation, 128 runs (155 atoms): 105 to 705 s each on 16 vCPUs (AMD EPYC, Intel Xeon).", "HSE06 single point, 4 runs (155 atoms): 358 to 824 s each on 16 vCPUs (AMD EPYC, Intel Xeon)."]}